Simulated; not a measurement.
{"formula": "LaZn2Ga", "space_group": "Amm2", "property": "Bader charges", "method": {"name": "r²SCAN, with Bader's analysis of the density", "program": "our DFT code", "known_error": "In our tests on over 100 crystals, our DFT code's and VASP's mean charges of an element differed by 0.01 e in the median, and by about 0.3 e at most, in perchlorates, where our DFT code's match a calculation with all the electrons."}, "notes": ["A Bader charge is not an oxidation state: in a salt it's usually smaller, and in an alloy it also counts how the atoms share the space.", "Our own script averages the atoms' charges, and gives any maximum of the density on a bond between two like atoms of a non-metal or metalloid to those atoms.", "Electrons between the atoms, as in an electride, count as an atom's unless the density has a maximum there."], "values": {"mean_charges_e": {"La": 1.35, "Zn": -0.38, "Ga": -0.58}, "mean_basin_volumes_Å3": {"La": 22.7, "Zn": 18.7, "Ga": 21.3}}, "structure": {"cell": {"a": 6.622, "b": 4.664, "c": 10.549}, "sites": [["La", "2a", 0, 0, 0], ["La", "2b", 0.5, 0, 0.2118], ["Zn", "2a", 0, 0, 0.3048], ["Zn", "2b", 0.5, 0, 0.9053], ["Zn", "4c", 0.1879, 0, 0.7248], ["Ga", "4c", 0.3071, 0, 0.4931]], "relaxed_in": "r²SCAN", "starting_structure": "a calculated one from the Alexandria database"}, "ground_state": {"method": "r²SCAN", "program": "our DFT code", "energy_above_hull_meV_per_atom": 66, "magnetic_order": "none"}, "run_times": {"this_property": ["Our DFT code, r²SCAN single point with Bader charges (8 atoms, 576 k-points): 54 s on 4 vCPUs (AMD EPYC)."]}}